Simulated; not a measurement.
{"formula": "Sn2GeSe3", "space_group": "Immm", "property": "optical response and colour of a metal", "method": {"name": "r²SCAN+rVV10", "program": "dft", "known_error": "In our tests on 21 metals, its reflectance near 633 nm missed the measured one by 4 percentage points in the median, but by 19 to 28 in copper, TiN and AuAl₂, and in an earlier test by 38 in VN."}, "notes": ["The spectrum is that of independent particles, without local fields or spin–orbit coupling. The free electrons' damping isn't calculated, but taken as 0.1 eV. The transitions between bands are smeared by 0.1 eV, and their lifetimes, which would smooth peaks and dips, are left out.", "A reflectance is a flat surface's at normal incidence, and the colour is that of its mirror reflection in daylight. They and ε are means over polarisations. The film is free-standing and has that mean ε, and the sunlight is AM1.5G. The sphere is far smaller than the wavelength, and a value for a range is a mean over photon energy.", "The remaining notes are on the crystal's structure and ground state.", "The ground state's two gaps alone don't show whether spin–orbit coupling has inverted the bands."], "caution": "Some of these results are doubtful; see the notes after them.", "values": {"unscreened_plasma_energy_of_free_electrons_eV": null, "polarisation_of_plasmon_and_onset": "none, as they are those of the mean ε", "lowest_plasmon_eV": null, "interband_onset_eV": null, "reflectance_percent": {"450 nm": 67, "550 nm": 67, "633 nm": 62, "650 nm": 62}, "permittivity_at_633_nm": {"ε1": 14, "ε2": 45}, "interband_ε2": {"0.5 eV": 17, "0.75 eV": 17, "1 eV": 26, "1.25 eV": 31, "1.5 eV": 39, "2 eV": 45, "3 eV": 21, "5 eV": 4.0}, "colour_CIELAB": {"L*": 85, "a*": -4, "b*": 0, "C*": 4}, "sunlight_absorbed_by_an_opaque_piece_percent": 38, "daylight_through_a_10_nm_film_percent": 8, "width_of_hyperbolic_range_eV": 0.0, "absorption_of_a_small_sphere_in_water_um2_per_um3": {"400 to 700 nm": 7.8, "700 to 1350 nm": 2.0}, "mean_interband_ε2_from_800_to_2500_nm": 26}, "structure": {"cell": {"a": 4.129, "b": 5.872, "c": 12.451}, "sites": [["Sn", "4i", 0, 0, 0.332], ["Ge", "2a", 0, 0, 0], ["Se", "2d", 0.5, 0, 0.5], ["Se", "4j", 0.5, 0, 0.1558]], "relaxed_in": "r²SCAN+rVV10", "starting_structure": "a calculated one from the Alexandria database"}, "ground_state": {"method": "r²SCAN+rVV10", "program": "dft", "energy_above_hull_meV_per_atom": 67, "magnetic_order": "none"}, "notes_on_the_results": {"notes": ["In this method it is a semimetal, whose few free carriers depend on how the Fermi level is smeared. Their plasma energy comes out about 0.6 eV, which is too rough to count as a value, and the plasmon gets none either.", "Up to 8 eV, the mean ε₂ of the transitions between bands has a local peak of 50 at 2.2 eV. It is already over 1 at 0.3 eV, the lowest energy that is looked at, so no onset is given.", "At 633 nm, depending on the polarisation, it reflects 61% along a, 63% along b and 63% along c, a contrast of 2 points.", "The absorption of a small sphere of it in water has no strong, clear peak between 0.5 and 5 eV, but rises to 114 μm² per μm³ by 5 eV. The sphere's plasmon needs ε₁ near −3.5 and a small ε₂.", "From 2.22 eV to 2.29 eV, ε₁ is negative for one polarisation and positive for another. But to count as hyperbolic it has to be larger in size than ε₂ in both, and no such range is 0.05 eV wide. Within that stretch it comes nearest at 2.25 eV, where ε is 3.4 + 49i along a, −3.2 + 51i along b and −1.6 + 50i along c.", "The remaining notes are on the crystal's structure and ground state.", "The ground state's bands, in r²SCAN+rVV10, touch or overlap only slightly, and that functional can close a real gap."]}, "run_times": {"this_property": ["r²SCAN+rVV10 single point with independent-particle optics (6 atoms, 192 k-points, 43 empty bands): 12 min on 4 vCPUs (AMD EPYC)."]}}